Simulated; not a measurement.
{"formula": "Ag3Hf2F14", "space_group": "P-1", "property": "lattice thermal conductivity", "of": {"temperature_K": 300}, "method": {"name": "the phonons' Boltzmann equation with three-phonon, four-phonon and isotope scattering but none by spins, and wave-like tunnelling between branches, on forces from r²SCAN", "program": "The DFT code, phono3py 4.13 and FourPhonon 1.3, with our own scripts for the force constants", "known_error": "In our tests near 300 K, some in PBEsol, crystals that were too anharmonic for this method or had imaginary modes came out at 0.3 to 4 times the measured value."}, "notes": ["Those differ slightly, which adds to the error of any difference between the runs, and can by itself fail a check.", "The forces are those of the antiferromagnetic state that was calculated, at 0 K. Heat that the spins carry is left out, and so is their scattering of phonons. That scattering would lower the lattice's part, above all where the spins are disordered. In our test at 300 K, MnF₂, MnO and MnTe, and NiO and Fe₂O₃ with a U, came out at 0.7 to 1.4 times their measured conductivities, but Cr₂O₃ at 3.4 times.", "An element's sites are numbered in the order in which the structure lists them.", "Wavevectors q are in the reciprocal axes of the conventional cell.", "The values leave out spin–orbit coupling.", "The remaining notes are on the crystal's structure and ground state.", "r²SCAN can choose the wrong magnetic order, or give one to a crystal that really has none."], "caution": "Some of these results are doubtful; see the notes after them.", "values": {"conductivity_W_per_m_K": null}, "structure": {"cell": {"a": 5.635, "b": 5.688, "c": 9.214, "alpha": 87.82, "beta": 88.52, "gamma": 71.94}, "sites": [["Ag", "1a", 0, 0, 0], ["Ag", "2i", 0.1835, 0.1924, 0.6077], ["Hf", "2i", 0.4052, 0.4063, 0.2138], ["F", "1b", 0, 0, 0.5], ["F", "1e", 0.5, 0.5, 0], ["F", "2i", 0.157, 0.2852, 0.1264], ["F", "2i", 0.1591, 0.5097, 0.3899], ["F", "2i", 0.1722, 0.7639, 0.1728], ["F", "2i", 0.31, 0.8965, 0.8573], ["F", "2i", 0.3582, 0.4214, 0.712], ["F", "2i", 0.4966, 0.8599, 0.6184]], "relaxed_in": "r²SCAN", "starting_structure": "a measured one from the Crystallography Open Database"}, "ground_state": {"method": "r²SCAN", "program": "dft", "energy_above_hull_meV_per_atom": 25, "magnetic_order": "antiferromagnetic"}, "notes_on_the_results": {"notes": ["The conductivity isn't settled, since at 300 K the calculated widths of its phonons are on average 9.7% of their frequencies, and we trust this perturbation theory only up to 8%. Without four-phonon scattering, whose calculated rates are unsure once they are so high, the mean width would be 6.4%. The fitted force constants give no imaginary phonon.", "The solution itself came to 1.09 W/(m K), as a mean over directions. That and the figures below may be far off, and count as no values. In our tests, crystals that were too anharmonic mostly came out at 0.4 to 0.9 times their measured conductivities, but CuI at 4 times. The force constants were fitted to the forces in 70 randomly displaced supercells, with Born charges found by perturbation theory with PBEsol+U, on the crystal as relaxed in that, with a U of 5 eV on Ag.", "By direction, the solution came to 1.00 W/(m K) along a, 1.20 along b and 1.00 along c, and its principal values are 0.81, 1.13 and 1.32. The lowest lies 46° from the normal to a and b.", "The heat capacity is 2.42 MJ/(m³ K). In displacements as large as classical thermal motion's, the cubic forces are 20% of the harmonic ones. The strongest bonds set that figure, which says little of a loosely held atom. Over all the modes, most of which carry little heat, the phonons' widths are on average 9.7% of their frequencies, and would be 6.4% without four-phonon scattering. Four-phonon collisions make 33% of the scattering of those that carry the heat.", "Half of the heat is carried by phonons below 39 cm⁻¹, and nine tenths below 334, in a spectrum that reaches 631. Half is carried by free paths of over 2.4 nm, in modes that hold 1.5% of the heat capacity. Half is carried by phonons that are faster than 1.9 km/s, and half by those that live longer than 1.2 ps. These medians follow whichever modes still carry the heat, so more scattering can raise them.", "By frequency, in steps of 50 cm⁻¹ from zero, the shares of the heat are 57, 13, 7, 5, 3, 3, 3 and 4%, with 5% above 400. By branch, counted from the lowest at each wavevector, the first 6 carry 24, 22, 12, 2, 2 and 2%, and the other 51 together 36%.", "These are the 8 modes with the largest shares of the heat on this mesh of 405 wavevectors, each with its number of equivalent wavevectors, its frequency, speed and lifetime, and their joint share: branch 2 at q = (0, 0, 1/5), ×2, 17 cm⁻¹, 3.9 km/s, 7.3 ps, 3.1%; branch 1 at q = (0, 1/9, 0), ×2, 14 cm⁻¹, 2.4 km/s, 19 ps, 2.6%; branch 3 at q = (0, 0, 1/5), ×2, 28 cm⁻¹, 4.0 km/s, 5.3 ps, 2.4%; branch 2 at q = (0, 1/9, 0), ×2, 19 cm⁻¹, 4.0 km/s, 5.7 ps, 2.3%; branch 2 at q = (1/9, 1/9, 0), ×2, 17 cm⁻¹, 3.9 km/s, 5.9 ps, 2.2%; branch 2 at q = (1/9, 1/9, 1/5), ×2, 17 cm⁻¹, 3.3 km/s, 8.9 ps, 2.2%; branch 3 at q = (0, 1/9, 0), ×2, 27 cm⁻¹, 4.3 km/s, 3.9 ps, 1.7%; branch 1 at q = (0, 0, 1/5), ×2, 15 cm⁻¹, 2.1 km/s, 13 ps, 1.5%. The modes nearest Γ also stand for the longer waves that the mesh misses, so their shares, and those of the lowest frequencies, depend on the mesh. The four-phonon rates are sampled at random, so the lifetime and share of a mode that is scattered mostly that way can be far off.", "It would be 29% higher without four-phonon scattering, the same with one isotope of each element, and the same by relaxation times, which treat every collision as resisting the flow. Tunnelling between modes gives 53% of it, or 0.57 W/(m K), which is left out of the shares of the heat above. Our own correction for the longest sound waves, which phono3py's mesh samples poorly, gives 6% of the conductivity. In grains of 100 nm, whose walls scatter every phonon, it is 1.04 W/(m K), or 95% as much. Of the heat in those grains, tunnelling aside, half is carried below 44 cm⁻¹ and nine tenths below 343, and the lowest three branches carry 55%. With the bulk crystal's tunnelling, the conductivity within such a grain is 0.97 W/(m K) along a, 1.15 along b and 0.95 along c. Tunnelling isn't calculated again for the mean values without four-phonon scattering, with one isotope of each element and in grains, but is held at 0.57 W/(m K).", "By the fitted force constants, the lowest optical mode at Γ is 48 cm⁻¹, with 85% of its kinetic energy on F (25% on F8 and 17% on F3) and 15% on Ag; and the lowest mode of the waves that double the cell, at q = (1/2, 0, 1/2), is 20 cm⁻¹, with 79% of its kinetic energy on F (22% on F3 and 16% on F8) and 15% on Hf. Under 40 cm⁻¹ the fit can be off by tens of cm⁻¹, and can hide a weak instability.", "At 300 K its phonons are strongly damped. Heat then also shifts their frequencies, which is left out, and can change the value by a third or more.", "A separate calculation of its harmonic spectrum, by frozen waves, found no imaginary mode at its own wavevectors.", "The remaining notes are on the crystal's structure and ground state.", "The crystal's relaxation began in space group C2/m with 19 atoms in the primitive cell, and didn't keep that symmetry.", "Without a U, the gap in r²SCAN of a compound with moments on an open d shell can be several times too narrow."]}, "run_times": {"this_property": ["Drawing of randomly displaced supercells: 5 s on 4 vCPUs (AMD EPYC).", "r²SCAN single point, 73 runs (spin-polarised): from 39 s (114 atoms, 3 k-points) to 6.8 min (190 atoms, 9 k-points) on 16 vCPUs, summing to 2.9 h.", "r²SCAN single point (152 atoms, 4 k-points, spin-polarised): 14 min on 16 vCPUs (AMD EPYC).", "PBEsol+U single point, 3 runs (38 atoms, spin-polarised): from 11 s (16 k-points) to 60 s (96 k-points) on 16 vCPUs (AMD EPYC), summing to 87 s.", "PBEsol+U search for the lowest filling of the orbitals (38 atoms, 8 k-points, spin-polarised, light settings): 4.2 min on 4 vCPUs (AMD EPYC).", "PBEsol+U relaxation (38 atoms, 16 k-points, spin-polarised, 9 steps): 55 s on 16 vCPUs (Intel Xeon).", "PBEsol+U single point with band energies, 3 runs (38 atoms, 96 k-points, spin-polarised): from 75 s (bands at 15 k-points) to 96 s (bands at 85 k-points) on 16 vCPUs (AMD EPYC), summing to 4.1 min.", "PBEsol+U DFPT permittivity and Born charges with their ground state (38 atoms, 45 k-points, 96-point k-mesh for the field's response in a reduced basis, spin-polarised): 19 min on 32 vCPUs (AMD EPYC).", "phono3py and FourPhonon, phonon Boltzmann transport with three-phonon scattering and randomly sampled four-phonon processes, after a fit of force constants to given forces (19 atoms, 405 three-phonon q-points): 13 min on 16 vCPUs (Intel Xeon).", "Together these used 66 vCPU-hours."]}}